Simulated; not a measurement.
{"formula": "Cr2MnPt9", "space_group": "P4/mmm", "property": "magnetic ground state among collinear orders", "method": {"name": "r²SCAN", "program": "dft", "known_error": "On metals of V to Ni other than oxides and halides in our tests, it told rightly whether a magnet has a net moment or is an antiferromagnet in 82 of 96, made strong magnets' net moments 14% too large on average, and gave moments to 13 of 22 that have no magnetic order. Its competing phases and elements may have used any of our builds. Put on one zero, their energies agreed within 0.13 meV per atom in nine of ten, but about one magnetic run in fifty ended in another state."}, "notes": ["The moments are spins alone, and a site's is that within a sphere whose radius is about 0.4 of its atom's shortest bond.", "A label such as Pt1 counts that element's sites, in the structure's order.", "The values with spin–orbit coupling rest on a further run, with no atom moved and the spins started along c. All the others leave it out.", "Plain r²SCAN's moments in the antiferromagnetic metals that we tested were about right where the measured ones are large, but 1 to 2 μB too high where those are about 2 μB or less. Plain r²SCAN also gives moments, small or large, to many metals that have no magnetic order."], "caution": "Some of these results are doubtful; see the notes after them.", "structure": {"cell": {"a": 3.906, "c": 11.698}, "sites": [["Cr", "2g", 0, 0, 0.3342], ["Mn", "1a", 0, 0, 0], ["Pt", "1c", 0.5, 0.5, 0], ["Pt", "2e", 0, 0.5, 0.5], ["Pt", "2h", 0.5, 0.5, 0.3337], ["Pt", "4i", 0, 0.5, 0.1679]], "relaxed_in": "r²SCAN", "starting_structure": "a calculated one from the Alexandria database"}, "values": {"magnetic_order": "antiferromagnetic", "kind_of_order_is_decided_in_this_method": true, "net_moment_μB_per_formula_unit": 0.0, "site_moments_μB": {"Cr": [3.13, -3.13], "Mn": [4.12, -4.12], "Pt1": [0.2, -0.2, 0.0], "Pt2": [0.04, -0.04, 0.0], "Pt3": [0.06, -0.06, 0.0], "Pt4": [0.13, -0.13, 0.0]}, "with_spin_orbit": {"sizes_of_spin_moments_μB": {"Cr": 3.13, "Mn": 4.09, "Pt": {"from": 0.0, "to": 0.19}}}, "without_it_on_the_same_k_points": {"sizes_of_spin_moments_μB": {"Cr": 3.14, "Mn": 4.11, "Pt": {"from": 0.0, "to": 0.2}}}, "list_of_orders": [{"order": "the ground state's order (spins opposed in none of the Cr–Cr pairs at 3.87 Å, 1/4 at 3.90 Å and none of the Cr–Mn pairs at 3.92 Å)", "energy_meV_per_magnetic_atom": -14.5}, {"order": "spins opposed in all of the Cr–Cr pairs at 3.87 Å, all at 3.90 Å and none of the Cr–Mn pairs at 3.92 Å", "energy_meV_per_magnetic_atom": -0.2}, {"order": "parallel spins", "energy_meV_per_magnetic_atom": 0}, {"order": "Cr opposed to Mn (spins opposed in none of the Cr–Cr pairs at 3.87 Å, none at 3.90 Å and all of the Cr–Mn pairs at 3.92 Å)", "energy_meV_per_magnetic_atom": 1.1}]}, "ground_state": {"method": "r²SCAN", "program": "dft", "energy_above_hull_meV_per_atom": 0}, "notes_on_the_results": {"notes": ["By their coarse meshes of k-points, the list's energies can be several meV off.", "Spins are parallel out to 3.88 Å, and opposed in 1/4 of the Cr–Cr pairs at 3.91 Å and in 1/4 of the Mn–Mn pairs at 3.91 Å. The spins form (100) layers 3.9 Å apart, two up and two down.", "This is the lowest state found from 14 collinear starts. The list's distances and energies, per Cr or Mn atom, are from rougher runs with fewer k-points, on the structure relaxed from parallel spins. With the two compared states relaxed and with the full k-points, this state lies 14.8 meV per Cr or Mn atom below parallel spins. The list leaves out further states, from +30 up.", "By our own fit to the orders' energies, the couplings compete. So a non-collinear order, which this search leaves out, may be lower.", "In its magnetic order, a distortion strains the crystal by up to 0.2% and shifts atoms by up to 0.03 Å, which is averaged out in the structure that is given."]}}